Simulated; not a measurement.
{"formula": "Rb3Na(BO3)2", "space_group": "P-3m1", "property": "electric field gradients and quadrupole couplings", "method": {"name": "r²SCAN", "program": "dft", "known_error": "In our tests on 74 crystals, none a known magnet or with a U, 83 quadrupole couplings lay typically 10% from the measured ones, but small ones can be far off, and in four salts with nearly degenerate d orbitals Fe's Mössbauer splittings were mostly 1.6 to 3 times too large."}, "notes": ["The gradients are for atoms at rest. Vzz is the tensor's principal value of largest size. A coupling is the size of eQVzz/h, for the isotope's tabulated quadrupole moment Q (Stone, IAEA, INDC(NDS)-0833, 2021). A site's number counts its element's sites in the structure's order.", "The gradients are those of the magnetic state, whose order, uneven filling of the orbitals or slight distortion can give a site a gradient or an asymmetry that the structure's symmetry forbids. Where it makes a site's atoms differ, the largest is given. An NQR line leaves out the hyperfine field of that order, which would split it.", "The remaining notes are on the crystal's structure and ground state.", "r²SCAN can choose the wrong magnetic order, or give one to a crystal that really has none."], "caution": "Some of these results are doubtful; see the notes after them.", "structure": {"cell": {"a": 5.871, "c": 6.963}, "sites": [["Rb", "1a", 0, 0, 0], ["Rb", "2d", "1/3", "2/3", 0.288], ["Na", "1b", 0, 0, 0.5], ["B", "2d", "1/3", "2/3", 0.7156], ["O", "6i", 0.1995, 0.8005, 0.712]], "relaxed_in": "r²SCAN", "starting_structure": "a calculated one from the Alexandria database"}, "values": {"sites": {"Rb1": {"Vzz_1e21_V_per_m2": -6.45, "asymmetry": 0.0, "isotope": "87Rb", "quadrupole_coupling_size_MHz": 20.8, "highest_NQR_line_MHz": 10.4}, "Rb2": {"Vzz_1e21_V_per_m2": 8.89, "asymmetry": 0.01, "isotope": "87Rb", "quadrupole_coupling_size_MHz": 28.7, "highest_NQR_line_MHz": 14.4}, "Na": {"Vzz_1e21_V_per_m2": 0.26, "asymmetry": 0.01, "isotope": "23Na", "quadrupole_coupling_size_MHz": 0.653, "highest_NQR_line_MHz": 0.326}, "B": {"Vzz_1e21_V_per_m2": 2.66, "asymmetry": 0.0, "Vzz_axis": "along c", "isotope": "11B", "quadrupole_coupling_size_MHz": 2.61, "highest_NQR_line_MHz": 1.3}, "O": {"Vzz_1e21_V_per_m2": 4.85, "asymmetry": 0.94, "isotope": "17O", "quadrupole_coupling_size_MHz": 3.0, "highest_NQR_line_MHz": 0.802}}}, "ground_state": {"method": "r²SCAN", "program": "dft", "energy_above_hull_meV_per_atom": 74, "magnetic_order": "antiferromagnetic"}, "notes_on_the_results": {"notes": ["By Löwdin's projections, B's p orbital along the axis of Vzz holds 0.61 electrons, and the two across it 0.64 each on average. These counts move charge from anions to cations, so they compare only between sites with like neighbours, and to about 0.03 electron. In our tests an imbalance of under 0.2 electron followed the gradient poorly.", "Where the asymmetry is near 1, Vzz's sign and axis say little.", "The remaining notes are on the crystal's structure and ground state.", "Where a spin is spread over several atoms, as here, the gap in r²SCAN was typically about half of HSE06's in our tests."]}, "run_times": {"this_property": ["r²SCAN single point with electric field gradients (24 atoms, 144 k-points, spin-polarised): 60 s on 16 vCPUs (Intel Xeon).", "r²SCAN single point (24 atoms, 144 k-points, spin-polarised): 89 s on 16 vCPUs (Intel Xeon).", "Together these used 40 vCPU-minutes."]}}